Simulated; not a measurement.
{"material": "amorphous C₃₇Si₃₂N₃₁ at 2.604 g/cm³", "nominal_atomic_percent": {"C": 37.0, "N": 31.0, "Si": 32.0}, "how_its_cells_were_made": "Learned potentials (NEPs) cooled 6 melts of about 100 atoms (starting temperature 3900 to 4600 K) at 8.6 to 10 K/ps, at the stated density. Of several coolings of each, the amorphous one of lowest energy was annealed by the learned potential PET-MAD. The amorphous ones were 6 from NEP89. VASP, in r²SCAN+rVV10 without spin, then relaxed each glass's atoms at 0 K. Springs hindered gas molecules from forming while it was hot. The density is an input. So fast a quench leaves far more dangling bonds than a real film has, and the composition may really crystallise or unmix.", "cell": "Number 6 of 6. One cell's values scatter about the glass's.", "atoms_in_the_cell": {"C": 38, "N": 32, "Si": 33}, "structure": {"method": "A learned potential's quench, last relaxed in r²SCAN+rVV10 by our DFT code.", "cubic_cell_side_angstrom": 10.531, "positions_angstrom": {"C": [[4.26, 9.44, 6.91], [9.55, 6.3, 9.89], [0.73, 7.99, 3.63], [8.72, 3.73, 7.34], [7.92, 0.78, 9.28], [2.76, 7.24, 4.45], [3.39, 8.89, 5.98], [1.16, 4.41, 5.57], [8.76, 4.16, 8.77], [3.96, 4.91, 7.09], [8.16, 2.64, 6.72], [4.24, 1.47, 2.57], [7.87, 5.23, 0.95], [1.58, 9.59, 1.23], [2.82, 5.66, 7.2], [3.2, 0.83, 2.15], [1.33, 7.25, 8.08], [9.99, 5.64, 7.45], [5.04, 4.0, 10.12], [10.15, 4.4, 5.28], [5.65, 9.02, 6.62], [0.65, 2.14, 9.16], [0.64, 6.3, 7.16], [1.99, 9.17, 5.65], [2.74, 6.66, 8.18], [1.66, 8.15, 4.64], [9.5, 3.57, 4.07], [1.16, 2.85, 10.15], [8.62, 2.6, 3.71], [8.57, 6.33, 0.43], [8.69, 3.39, 10.03], [1.57, 5.41, 6.45], [9.52, 4.64, 6.6], [2.06, 0.2, 1.9], [3.8, 7.69, 5.19], [4.42, 5.15, 10.35], [8.18, 3.86, 0.7], [9.41, 5.42, 8.8]], "N": [[8.21, 6.02, 3.52], [6.91, 6.74, 6.04], [2.73, 6.79, 1.57], [1.45, 3.46, 0.62], [9.14, 9.0, 1.99], [3.43, 1.81, 7.79], [10.42, 9.94, 6.86], [4.01, 8.17, 10.27], [5.59, 2.93, 9.94], [3.78, 2.76, 4.95], [0.76, 5.28, 2.7], [7.07, 8.83, 10.41], [6.74, 1.32, 1.43], [5.8, 6.86, 8.56], [4.82, 4.11, 6.95], [8.21, 8.52, 7.81], [5.33, 9.43, 1.86], [1.33, 2.57, 3.33], [6.5, 0.67, 4.2], [5.04, 0.17, 9.7], [6.48, 8.14, 4.02], [8.97, 8.45, 4.98], [9.88, 9.13, 9.89], [10.47, 0.15, 3.96], [3.39, 4.31, 2.52], [7.94, 0.2, 6.2], [10.03, 1.02, 1.14], [5.79, 1.31, 6.81], [1.33, 1.6, 6.07], [2.12, 10.31, 8.32], [6.17, 3.74, 2.84], [5.39, 6.34, 2.36]], "Si": [[9.5, 1.71, 10.05], [1.32, 9.08, 7.42], [7.51, 2.73, 2.14], [6.7, 7.68, 7.5], [6.28, 1.35, 10.25], [0.58, 1.16, 2.63], [5.57, 7.68, 5.36], [2.4, 8.12, 0.51], [8.92, 9.3, 6.47], [0.79, 0.1, 5.49], [1.76, 6.66, 2.97], [9.8, 5.25, 3.58], [1.96, 2.84, 4.99], [7.94, 7.98, 1.17], [3.88, 0.15, 8.28], [7.81, 7.23, 4.68], [6.22, 10.49, 5.76], [0.36, 7.61, 9.74], [5.34, 9.24, 0.08], [7.96, 1.68, 5.1], [4.34, 6.76, 9.27], [7.43, 1.3, 7.57], [8.24, 9.41, 9.3], [5.79, 0.43, 2.61], [4.47, 2.39, 6.56], [4.02, 5.65, 1.55], [1.73, 1.43, 7.82], [6.82, 5.36, 2.5], [4.49, 3.18, 3.27], [10.29, 9.8, 0.9], [6.05, 7.96, 2.43], [1.71, 3.89, 2.27], [9.83, 9.05, 3.57]]}}, "density": {"method": "It's an input.", "g_per_cm3": 2.6}, "pressure": {"method": "The static pressure at that density, in r²SCAN+rVV10 by our DFT code.", "known_error": "It was within 1.5 GPa of VASP's in 19 films. It depends on the quench, and isn't a prediction of a deposited film's stress.", "gpa": -2.9}, "thermal_conductivity": {"method": "Calculated by the harmonic theory of Allen and Feldman, in r²SCAN+rVV10 without spin, by our plane-wave PAW DFT code. That relaxed the cell's atoms again at its volume, to 0.003 eV/Å, and found its force constants by perturbation theory, at 500 eV and the k-point (¼, ¼, ¼). They were interpolated to 4×4×4 wavevectors. The long-ranged forces of the Born charges are left out in this cell, where the filled and empty levels at that k-point, which may be a defect's, lie within 0.5 eV, and the levels there are smeared by 0.05 eV. A mode's diffusivity sums its couplings to the others by the heat flux, and we gave that sum's delta function a Gaussian's standard deviation of 1.9 meV, which is four spacings of the lower half of the modes. The modes have Bose–Einstein statistics, and the structure is frozen at every temperature. Anharmonicity, the long free paths of sound waves, any electrons' heat and a film's interfaces are left out.", "known_error": "It failed its check, and can read far too low. For 17 films of silicon nitride, silicon and carbon at room temperature, it gave a median 0.7 of the measured value, and 0.4 to 1.0 for eight in ten. It told them apart no better than one constant does. Hydrogenated silicon came out at a third of the measured value, and a bulk diamond-like carbon at under a tenth. Three carbon films read 0.8 to 1.5 at room temperature, and 0.4 to 0.9 at 100 K.", "cautions": ["Some of these results are doubtful; see the notes after them."], "at_300_k_w_per_m_k": 1.2, "along_x_y_and_z_at_300_k_w_per_m_k": [1.23, 1.17, 1.21], "by_temperature_w_per_m_k": {"100 K": 0.457, "150 K": 0.736, "200 K": 0.945, "250 K": 1.09, "300 K": 1.2, "400 K": 1.33, "500 K": 1.41, "600 K": 1.46}, "notes_on_the_results": {"cautions": ["In this cell, halving or doubling the Gaussian changes the value at 100 K by 18%."]}}, "run_times": ["r²SCAN+rVV10 relaxation, perturbation theory and Allen–Feldman sums in our DFT code (103 atoms): 437 s on 16 vCPUs (AMD EPYC)."]}